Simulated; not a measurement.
{"formula": "RbBa3SbO6", "space_group": "R-3c", "property": "refractive index and optical absorption", "method": {"name": "r²SCAN by independent particles, moved to HSE06's gap, without excitons, local fields, phonons or spin–orbit coupling", "program": "dft", "known_error": "In our tests on 54 crystals with direct gaps over 1.2 eV, it missed the refractive index measured below the gap by 3% on average, while Abbe numbers were about a quarter too high, and absorption near the edge was often only half the measured."}, "notes": ["If p, d or f levels of Sb form a band edge, spin–orbit coupling mixes them, which can brighten a weak or forbidden transition, though not one that parity forbids, and can shrink the spread between polarisations.", "The remaining notes are on the crystal's structure and ground state.", "The gap in r²SCAN is typically 20 to 30% too narrow, by our tests."], "structure": {"cell": {"a": 10.171, "c": 13.217}, "sites": [["Rb", "6a", 0, 0, 0.25], ["Ba", "18e", 0.3572, 0, 0.25], ["Sb", "6b", 0, 0, 0], ["O", "36f", 0.0197, 0.1745, 0.4134]], "relaxed_in": "r²SCAN", "starting_structure": "a guess, made by putting other elements into another crystal's structure, and relaxing or resizing it with learned potentials"}, "values": {"refractive_index_at_long_wavelengths": 1.89, "electronic_permittivity": 3.56, "refractive_index_at_589_nm": 1.92, "refractive_index_at_589_nm_by_polarisation": {"across c": 1.93, "along c": 1.91}, "birefringence_at_long_wavelengths": 0.022, "birefringence_at_589_nm": 0.024, "abbe_number": 36, "onset_of_direct_absorption_at_1_per_μm_eV": 4.48, "onset_above_band_gap_eV": 0.21, "onset_of_direct_absorption_at_10_per_μm_eV": 5.39, "direct_absorption_at_589_nm_per_μm": 0, "efficiency_of_an_ideal_solar_cell_0.5_μm_thick_by_direct_absorption_percent": 0.0}, "ground_state": {"method": "r²SCAN", "program": "dft", "energy_above_hull_meV_per_atom": 0, "magnetic_order": "none"}, "notes_on_the_results": {"notes": ["Every transition is moved up by 0.99 eV, which makes the least direct gap 4.28 eV, as in HSE06. That is also its band gap, to within 0.02 eV.", "The transition across r²SCAN's least direct gap, at Γ, is forbidden or nearly so: its Kane energy 2|p|²/m is under 0.01 eV. The first transition at that point whose mean Kane energy is 1 eV or more lies 0.22 eV higher.", "Some polarisation reaches 1 per μm at 4.38 eV, and at 4.50 eV all of them do, a spread of 0.12 eV. By axis, it is first reached at 4.50 eV across c and 4.38 eV along c.", "Up to 11 eV, the mean ε₂, smoothed by 0.1 eV, has peaks of 2.6 at 6.7 eV, 4.3 at 8.6 eV and 4.3 at 9.3 eV.", "The onsets share the error of HSE06's gap. In our tests on crystals other than halides to which it gave 4 to 6 eV, HSE06 missed 14 measured band gaps by 0.4 eV on average, nearly always too narrow, and 28 edges of absorption by as much, either way."]}, "run_times": {"this_property": ["HSE06 single point with band energies (22 atoms, 3×3×3 k-mesh, bands at 4 k-points): 52 s on 16 vCPUs (Intel Xeon).", "r²SCAN single point with independent-particle optics (22 atoms, 54 k-points, 199 bands, k·p interpolation between the k-points): 1.8 min on 4 vCPUs (AMD EPYC).", "r²SCAN single point with independent-particle optics (22 atoms, 54 k-points, 1 k-point for the optics, 69 empty bands): 30 s on 4 vCPUs (AMD EPYC).", "Together these used 23 vCPU-minutes."]}}